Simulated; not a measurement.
{"material": "amorphous SiO₂/largely crystalline HfO₂ with an oxide layer of 75% Ti and 25% Pm", "family": "dipole layers between amorphous silica and largely crystalline hafnia", "design": {"dopant": "Ti", "codopant": "Pm", "share": 25}, "added_cations_1e14_per_cm2": {"Pm": 1.81, "Ti": 5.44}, "method": "Learned potentials made this structure. NEP89 quenched the two films, and PET-MAD relaxed them, and then, with every mass set to 25 u, melted the middle of the stack at 5000 K, held it at 3200 K for 4.5 ps, cooled it to 1400 K in 9 ps and then to 100 K, and relaxed it. r²SCAN in our DFT code at 500 eV (PAW, Γ point, dipole correction) then relaxed it for up to 12 steps, towards 0.12 eV/Å. Atoms tagged 0 stayed where the potentials put them, and those tagged 2 moved as one body. The undoped stacks' and crystalline oxides' values were calculated beforehand in our DFT code, with the same PAW files. A threshold shift is the vacuum step of a blank, which is the same stack with a layer of HfO₂, less this stack's. The learned potential is poor for open 4f shells, so it melted La in place of Pm, and only the DFT relaxation tells the two apart. There Pm is trivalent, with its 4f electrons held in the core, so their levels are left out of the gap.", "check_against_measurements": "This method missed its check: for six elements, differences between mean shifts were 0.32 V off, where 0.25 was allowed and predicting no change gives 0.44. That supports a large change's direction, and not its size. The other quantities are unchecked. No measured shift was compared for Pm. Measured with Ti alone, in other stacks: about +0.25 V for 1 nm of its oxide (Maeng et al., Applied Physics Letters 96, 082905, 2010).", "limits": "There is no silicon channel, gate metal or fixed charge, and the layer was put at the interface by hand. The potentials have no explicit long-range electrostatics. PET-MAD's energies favour large dipoles more than r²SCAN's do, so it probably exaggerates differences between layers. The slab's free faces can set its gap. The melt's height is fixed by an assumed volume for each oxide, which the added thickness mostly repeats.", "note": "This is one small glass. Its step scatters from glass to glass by 0.6 to 1.2 V, depending on the layer, so only the mean of many is a prediction. A state's shares are as our DFT code divides it among the atoms, and another division would give other shares.", "caution": "Some of these results are doubtful; see the notes after them.", "zero_of_the_shifts": "The blank only adds HfO₂ to HfO₂, which should shift nothing, yet its vacuum step lies 0.26 ± 0.05 V from that of the stack with no layer, for an unknown cause. So the zero of these shifts is unsure by about that much, and those from the blank were mostly more negative than the measured ones. This layer's mean shift is negative from the blank and positive from the stack with no layer, so the calculation doesn't show which way it moves a threshold.", "threshold_shift_of_all_cells_V": {"mean": -0.133, "standard_error": 0.073, "cells": 127, "mean_from_the_stack_with_no_layer": 0.135}, "r2SCAN": {"vacuum_step_hafnia_less_silica_eV": -2.398, "slab_gap_eV": 2.78, "highest_filled_state_shares": {"O": 0.93, "Si": 0.01, "Hf": 0.01, "Ti": 0.04, "Pm": 0.01}, "lowest_empty_state_shares": {"O": 0.2, "Si": 0.0, "Hf": 0.04, "Ti": 0.76, "Pm": 0.0}, "threshold_shift_V": 0.78, "largest_force_left_eV_per_angstrom": 0.095, "dopants": {"Pm": {"effective_coordination_number": 3.59, "oxygen_bond_angstrom": 2.266, "share_of_its_oxygens_on_Si": 0.38, "share_of_its_oxygens_on_Hf": 0.38}, "Ti": {"effective_coordination_number": 4.51, "oxygen_bond_angstrom": 1.88, "share_of_its_oxygens_on_Si": 0.38, "share_of_its_oxygens_on_Hf": 0.46}}, "Si_O_Si_bridges": 40, "oxygens_on_one_Si": 16, "O_O_bonds": 0}, "structure_from_the_learned_potentials": {"cell_angstrom": [10.5, 10.5, 29.0], "elements": "O O O O O O Si Si O Si Si O Si Si O O O Si O O O O O Si O Si O O O O O O Si O O Si Si Si O Si O O O O Si O O O Si O O Si Si Si O Si O O O Si O Si O O O Si O O O Si O O O Hf O Hf O O Hf O O O O O Hf Hf O O O O O O Hf O Hf O O O O Hf O O O O O O Hf Hf Hf Hf O O Hf O O O Hf Hf O O O Hf O O O Hf Hf Hf O Hf O O O Hf Hf O O Hf O O O O O Hf O O O O O O Ti Ti Ti Ti O O Ti O O O O Ti O O O Pm Pm", "tags": "01001011010111000000111110000110010111011001010100001110001000111111111121122112221212221211211211112221111212112222212221212222212112111211211111111111111111111111111", "positions_angstrom": [[6.141, 8.973, 7.349], [7.849, 3.37, 10.768], [9.391, 1.949, 9.109], [10.166, 5.298, 6.303], [0.89, 7.634, 9.889], [6.963, 2.756, 8.462], [8.33, 3.195, 9.232], [1.781, 2.121, 12.167], [1.742, 6.793, 5.531], [4.421, 8.802, 10.548], [8.683, 5.002, 6.909], [8.667, 0.486, 11.136], [6.72, 3.593, 14.636], [5.496, 9.084, 15.724], [5.403, 3.307, 6.504], [3.148, 7.397, 7.708], [1.824, 9.548, 8.032], [3.17, 6.574, 6.303], [3.683, 3.306, 8.482], [4.172, 9.455, 9.098], [5.504, 9.493, 14.144], [1.868, 0.808, 15.561], [8.044, 4.412, 15.163], [3.686, 3.286, 10.121], [3.594, 4.888, 10.428], [0.199, 6.823, 6.053], [8.494, 9.266, 6.625], [4.538, 7.1, 5.575], [6.724, 8.22, 5.054], [5.124, 2.853, 10.833], [4.622, 7.213, 13.124], [7.877, 6.436, 6.688], [0.592, 8.653, 8.619], [2.062, 3.459, 13.043], [10.077, 9.801, 9.102], [9.019, 0.416, 9.566], [0.63, 7.003, 11.368], [5.823, 8.369, 12.981], [7.638, 0.006, 8.863], [9.573, 3.857, 15.249], [2.702, 1.129, 18.076], [3.407, 5.007, 6.555], [8.854, 4.558, 8.482], [0.842, 5.369, 11.613], [5.357, 8.448, 5.992], [2.792, 8.908, 14.364], [4.016, 9.436, 6.334], [6.874, 9.777, 16.353], [8.147, 7.855, 5.843], [7.968, 3.675, 6.224], [6.979, 1.038, 6.516], [7.304, 10.127, 7.337], [6.398, 3.737, 11.414], [4.913, 5.733, 9.957], [10.478, 4.566, 16.431], [4.506, 4.257, 7.47], [0.11, 7.644, 7.455], [5.345, 5.358, 8.384], [5.708, 9.076, 11.508], [3.329, 9.028, 7.782], [9.567, 7.525, 5.075], [6.842, 2.643, 6.852], [6.117, 5.273, 10.95], [5.296, 0.518, 18.338], [2.443, 2.423, 10.696], [9.758, 0.555, 12.32], [1.73, 5.689, 14.181], [6.925, 2.789, 20.221], [4.538, 7.243, 10.172], [1.044, 4.704, 13.079], [9.725, 7.357, 12.018], [0.144, 1.946, 12.238], [10.37, 3.702, 23.944], [3.494, 9.72, 18.419], [6.853, 7.979, 20.107], [10.368, 10.393, 22.419], [5.118, 9.275, 22.132], [10.315, 2.73, 20.042], [5.059, 6.994, 19.807], [5.117, 6.553, 21.932], [5.119, 4.023, 22.122], [6.866, 3.704, 23.942], [10.375, 5.457, 20.238], [8.618, 9.278, 22.126], [5.13, 1.718, 19.89], [6.868, 5.142, 22.413], [10.37, 6.509, 23.884], [10.366, 1.26, 23.896], [5.278, 3.281, 18.408], [1.617, 9.273, 22.127], [10.42, 7.984, 19.756], [3.369, 5.554, 20.251], [1.617, 7.801, 23.516], [3.394, 0.213, 20.294], [3.376, 4.28, 18.628], [8.619, 4.028, 22.13], [8.487, 0.431, 18.165], [1.812, 7.561, 12.392], [6.715, 5.415, 20.252], [6.854, 9.549, 18.595], [5.126, 1.302, 21.935], [8.618, 6.555, 21.93], [3.365, 8.949, 23.946], [6.941, 0.211, 20.3], [9.938, 9.979, 16.298], [3.422, 2.836, 20.165], [8.374, 0.714, 15.588], [1.618, 2.554, 23.521], [8.568, 6.911, 19.785], [5.117, 7.802, 23.519], [5.156, 8.466, 18.384], [9.531, 2.296, 15.592], [10.37, 5.14, 22.413], [3.368, 6.506, 23.888], [1.622, 6.55, 21.93], [10.366, 8.95, 23.943], [3.368, 10.387, 22.418], [10.128, 9.513, 18.309], [6.867, 6.51, 23.887], [6.868, 8.951, 23.945], [8.619, 1.308, 21.935], [1.729, 1.729, 19.787], [1.62, 4.021, 22.126], [3.189, 6.745, 15.775], [3.369, 3.7, 23.943], [3.369, 5.139, 22.413], [8.617, 7.805, 23.515], [5.12, 2.556, 23.517], [3.37, 1.258, 23.887], [8.636, 1.61, 19.815], [1.614, 1.301, 21.938], [8.494, 8.316, 18.24], [3.196, 8.068, 19.778], [6.868, 10.393, 22.42], [10.208, 4.227, 18.601], [10.471, 0.223, 19.968], [4.172, 9.819, 16.375], [8.618, 2.555, 23.522], [3.309, 4.328, 16.614], [10.14, 4.325, 13.803], [6.872, 1.26, 23.895], [1.624, 5.865, 18.166], [8.468, 3.091, 18.331], [1.588, 6.903, 19.886], [6.555, 3.562, 13.018], [2.518, 0.907, 12.904], [7.231, 7.737, 13.311], [6.731, 2.073, 15.252], [1.586, 9.195, 17.696], [0.489, 9.338, 14.089], [2.976, 7.222, 13.834], [1.322, 9.663, 15.656], [6.944, 4.125, 18.9], [1.488, 5.926, 16.218], [3.168, 9.331, 11.38], [5.015, 5.776, 18.131], [1.945, 9.653, 12.67], [0.4, 10.016, 11.781], [5.51, 4.487, 15.259], [5.623, 7.45, 15.906], [8.426, 5.486, 18.414], [4.744, 5.834, 16.252], [8.876, 0.301, 13.699], [0.507, 7.304, 15.998], [1.561, 3.353, 18.501], [9.247, 7.77, 14.116], [3.79, 1.768, 16.074]]}, "structure_after_r2SCAN": {"cell_angstrom": [10.5, 10.5, 29.0], "elements": "O O O O O O Si Si O Si Si O Si Si O O O Si O O O O O Si O Si O O O O O O Si O O Si Si Si O Si O O O O Si O O O Si O O Si Si Si O Si O O O Si O Si O O O Si O O O Si O O O Hf O Hf O O Hf O O O O O Hf Hf O O O O O O Hf O Hf O O O O Hf O O O O O O Hf Hf Hf Hf O O Hf O O O Hf Hf O O O Hf O O O Hf Hf Hf O Hf O O O Hf Hf O O Hf O O O O O Hf O O O O O O Ti Ti Ti Ti O O Ti O O O O Ti O O O Pm Pm", "tags": "01001011010111000000111110000110010111011001010100001110001000111111111121122112221212221211211211112221111212112222212221212222212112111211211111111111111111111111111", "positions_angstrom": [[6.141, 8.973, 7.349], [7.88, 3.388, 10.768], [9.391, 1.949, 9.109], [10.166, 5.298, 6.303], [0.99, 7.694, 9.891], [6.963, 2.756, 8.462], [8.333, 3.195, 9.226], [1.846, 2.297, 12.15], [1.742, 6.793, 5.531], [4.552, 8.871, 10.539], [8.683, 5.002, 6.909], [8.703, 0.551, 11.137], [6.881, 3.955, 14.621], [5.629, 9.583, 15.637], [5.403, 3.307, 6.504], [3.148, 7.397, 7.708], [1.824, 9.548, 8.032], [3.17, 6.574, 6.303], [3.683, 3.306, 8.482], [4.172, 9.455, 9.098], [5.632, 9.873, 14.038], [1.972, 1.231, 15.443], [8.239, 4.759, 15.089], [3.742, 3.367, 10.114], [3.654, 4.965, 10.411], [0.199, 6.823, 6.053], [8.494, 9.266, 6.625], [4.538, 7.1, 5.575], [6.724, 8.22, 5.054], [5.165, 2.949, 10.87], [4.806, 7.493, 13.173], [7.877, 6.436, 6.688], [0.592, 8.653, 8.619], [2.22, 3.593, 13.062], [10.077, 9.801, 9.102], [9.023, 0.419, 9.559], [0.735, 7.116, 11.376], [6.001, 8.663, 12.972], [7.638, 0.006, 8.863], [9.754, 4.193, 15.234], [2.823, 1.66, 17.968], [3.407, 5.007, 6.555], [8.854, 4.558, 8.482], [1.09, 5.522, 11.618], [5.357, 8.448, 5.992], [2.904, 9.211, 14.33], [4.016, 9.436, 6.334], [7.01, 10.232, 16.298], [8.147, 7.855, 5.843], [7.968, 3.675, 6.224], [6.979, 1.038, 6.516], [7.304, 10.127, 7.337], [6.457, 3.836, 11.411], [4.976, 5.797, 9.941], [10.657, 4.945, 16.396], [4.506, 4.257, 7.47], [0.11, 7.644, 7.455], [5.345, 5.358, 8.384], [5.885, 9.194, 11.43], [3.329, 9.028, 7.782], [9.567, 7.525, 5.075], [6.842, 2.643, 6.852], [6.2, 5.358, 10.91], [5.468, 1.083, 18.263], [2.465, 2.556, 10.673], [9.835, 0.762, 12.267], [2.058, 5.863, 14.169], [7.178, 3.39, 20.187], [4.635, 7.306, 10.208], [1.291, 4.905, 13.094], [9.799, 7.4, 11.981], [0.211, 2.157, 12.207], [10.587, 4.353, 23.859], [3.679, 10.274, 18.336], [7.044, 8.58, 20.017], [10.586, 11.044, 22.333], [5.336, 9.925, 22.046], [10.502, 3.323, 20.001], [5.246, 7.58, 19.712], [5.335, 7.203, 21.847], [5.336, 4.674, 22.037], [7.084, 4.354, 23.856], [10.605, 6.064, 20.169], [8.836, 9.929, 22.04], [5.371, 2.306, 19.797], [7.086, 5.792, 22.327], [10.588, 7.16, 23.798], [10.584, 1.91, 23.81], [5.542, 3.882, 18.38], [1.835, 9.924, 22.042], [10.631, 8.571, 19.689], [3.566, 6.151, 20.185], [1.835, 8.451, 23.43], [3.599, 0.815, 20.203], [3.596, 4.833, 18.564], [8.837, 4.679, 22.044], [8.69, 0.971, 18.057], [1.82, 7.782, 12.453], [6.928, 6.038, 20.161], [7.04, 10.113, 18.508], [5.344, 1.953, 21.849], [8.836, 7.206, 21.844], [3.583, 9.6, 23.86], [7.15, 0.826, 20.206], [10.108, 10.356, 16.226], [3.653, 3.402, 20.062], [8.525, 1.095, 15.542], [1.836, 3.205, 23.435], [8.77, 7.501, 19.699], [5.335, 8.453, 23.433], [5.341, 9.033, 18.293], [9.727, 2.641, 15.589], [10.588, 5.79, 22.327], [3.586, 7.157, 23.802], [1.84, 7.201, 21.844], [10.584, 9.601, 23.857], [3.586, 11.038, 22.332], [10.336, 10.06, 18.236], [7.085, 7.16, 23.801], [7.086, 9.602, 23.859], [8.837, 1.958, 21.849], [1.929, 2.308, 19.709], [1.838, 4.672, 22.04], [3.339, 7.135, 15.75], [3.587, 4.351, 23.857], [3.587, 5.79, 22.327], [8.835, 8.456, 23.429], [5.337, 3.206, 23.431], [3.588, 1.909, 23.802], [8.854, 2.174, 19.711], [1.832, 1.952, 21.852], [8.697, 8.878, 18.177], [3.394, 8.663, 19.715], [7.086, 11.044, 22.334], [10.418, 4.785, 18.559], [10.678, 0.824, 19.882], [4.332, 10.37, 16.279], [8.836, 3.206, 23.436], [3.515, 4.68, 16.568], [10.374, 4.609, 13.804], [7.09, 1.911, 23.809], [1.828, 6.401, 18.067], [8.685, 3.64, 18.248], [1.798, 7.478, 19.777], [6.639, 3.787, 13.023], [2.615, 1.082, 12.843], [7.394, 8.09, 13.427], [6.89, 2.468, 15.295], [1.783, 9.659, 17.602], [0.607, 9.729, 14.014], [3.133, 7.523, 13.803], [1.48, 10.075, 15.564], [7.193, 4.683, 18.859], [1.65, 6.293, 16.134], [3.355, 9.419, 11.439], [5.105, 6.362, 18.039], [2.029, 9.867, 12.585], [0.479, 10.228, 11.692], [5.728, 4.94, 15.216], [5.745, 7.952, 15.877], [8.662, 6.05, 18.356], [4.952, 6.319, 16.159], [8.976, 0.595, 13.671], [0.616, 7.607, 15.768], [1.765, 3.926, 18.484], [9.473, 8.122, 13.973], [3.808, 2.268, 15.998]]}, "notes_on_the_results": {"known_limit": "Where our DFT code holds a lanthanide's 4f shell in the core, it uses pslibrary's PAW files with an added f projector. That projector was set by agreement with VASP, so a repeat in VASP isn't wholly independent. "}, "run_times": ["melt and quench of 2 cells with the learned potential PET-MAD, 64 runs (167 atoms): 2,032 to 8,424 s each on 4 vCPUs (AMD EPYC, Intel Xeon).", "r²SCAN relaxation in our DFT code, 128 runs (167 atoms): 123 to 1,285 s each on 16 vCPUs (AMD EPYC, Intel Xeon).", "HSE06 single point in our DFT code, 4 runs (167 atoms): 502 to 1,219 s each on 16 vCPUs (AMD EPYC, Intel Xeon)."]}